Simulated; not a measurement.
{"material": "amorphous SiO₂/largely crystalline HfO₂ with an oxide layer of 75% Lu and 25% Ti", "family": "dipole layers between amorphous silica and largely crystalline hafnia", "design": {"dopant": "Lu", "codopant": "Ti", "share": 25}, "added_cations_1e14_per_cm2": {"Lu": 5.44, "Ti": 1.81}, "method": "Learned potentials made this structure. NEP89 quenched the two films, and PET-MAD relaxed them, and then, with every mass set to 25 u, melted the middle of the stack at 5000 K, held it at 3200 K for 4.5 ps, cooled it to 1400 K in 9 ps and then to 100 K, and relaxed it. r²SCAN at 500 eV (PAW, Γ point, dipole correction) then relaxed it for up to 12 steps, towards 0.12 eV/Å. Atoms tagged 0 stayed where the potentials put them, and those tagged 2 moved as one body. The undoped stacks' and crystalline oxides' values were calculated beforehand in the DFT code, with the same PAW files. A threshold shift is the vacuum step of a blank, which is the same stack with a layer of HfO₂, less this stack's.", "check_against_measurements": "This method missed its check: for six elements, differences between mean shifts were 0.32 V off, where 0.25 was allowed and predicting no change gives 0.44. That supports a large change's direction, and not its size. The other quantities are unchecked. No measured shift was compared for Lu. Measured with Ti alone, in other stacks: about +0.25 V for 1 nm of its oxide (Maeng et al., Applied Physics Letters 96, 082905, 2010).", "limits": "There is no silicon channel, gate metal or fixed charge, and the layer was put at the interface by hand. The potentials have no explicit long-range electrostatics. PET-MAD's energies favour large dipoles more than r²SCAN's do, so it probably exaggerates differences between layers. The slab's free faces can set its gap. The melt's height is fixed by an assumed volume for each oxide, which the added thickness mostly repeats.", "note": "This is one small glass. Its step scatters from glass to glass by 0.6 to 1.2 V, depending on the layer, so only the mean of many is a prediction. A state's shares are as the DFT code divides it among the atoms, and another division would give other shares.", "zero_of_the_shifts": "The blank only adds HfO₂ to HfO₂, which should shift nothing, yet its vacuum step lies 0.26 ± 0.05 V from that of the stack with no layer, for an unknown cause. So the zero of these shifts is unsure by about that much, and those from the blank were mostly more negative than the measured ones. This layer's mean shift is negative from the blank and positive from the stack with no layer, so the calculation doesn't show which way it moves a threshold.", "threshold_shift_of_all_cells_V": {"mean": -0.221, "standard_error": 0.071, "cells": 128, "mean_from_the_stack_with_no_layer": 0.044}, "r2SCAN": {"vacuum_step_hafnia_less_silica_eV": -1.564, "slab_gap_eV": 3.587, "highest_filled_state_shares": {"Si": 0.02, "O": 0.91, "Hf": 0.0, "Lu": 0.06, "Ti": 0.0}, "lowest_empty_state_shares": {"Si": 0.01, "O": 0.22, "Hf": 0.03, "Lu": 0.01, "Ti": 0.73}, "threshold_shift_V": 0.297, "largest_force_left_eV_per_angstrom": 0.118, "dopants": {"Lu": {"effective_coordination_number": 5.16, "oxygen_bond_angstrom": 2.195, "share_of_its_oxygens_on_Si": 0.42, "share_of_its_oxygens_on_Hf": 0.5}, "Ti": {"effective_coordination_number": 4.11, "oxygen_bond_angstrom": 1.842, "share_of_its_oxygens_on_Si": 0.0, "share_of_its_oxygens_on_Hf": 0.57}}, "Si_O_Si_bridges": 42, "oxygens_on_one_Si": 12, "O_O_bonds": 0}, "structure_from_the_learned_potentials": {"cell_angstrom": [10.5, 10.5, 29.0], "elements": "Si O Si O O O O O O Si O O Si O O O Si O O O Si O O O Si O O O O O Si O Si Si Si Si Si Si O O O O O Si Si O O O Si O O Si O Si Si O O Si O Si O O O O Si O O O O O Si O O O O Hf O O O O Hf O O Hf O Hf Hf O O O O O Hf O Hf O Hf O Hf Hf Hf O Hf O Hf O Hf O Hf O O Hf O O Hf O Hf O O O O O O Hf Hf Hf Hf O O O O Hf O O O O O O O O O Hf O O O O O O Lu Lu Lu O O Lu O Lu O O Ti O O O Ti O Lu", "tags": "110101100111101110000000111110101111000111001001001010011001101110010001122221121222121211112112111212122211222112112211121112211222222211112212111111111111111111111", "positions_angstrom": [[8.468, 2.0, 11.759], [5.505, 6.276, 17.889], [9.562, 9.841, 6.509], [6.183, 9.132, 13.695], [8.583, 8.67, 5.901], [8.932, 0.431, 11.835], [0.029, 1.048, 16.685], [3.155, 3.699, 8.065], [9.185, 4.072, 5.805], [1.696, 8.218, 11.926], [4.863, 8.476, 9.309], [1.432, 4.089, 12.314], [6.412, 8.001, 9.545], [2.905, 9.26, 7.797], [2.894, 8.151, 13.018], [5.644, 3.546, 9.513], [3.398, 9.264, 9.393], [1.441, 1.63, 7.5], [7.373, 2.01, 5.984], [2.531, 6.176, 7.514], [7.741, 3.559, 6.436], [5.068, 5.57, 7.794], [2.299, 7.861, 5.574], [6.284, 1.317, 8.256], [9.464, 1.336, 15.462], [1.236, 3.048, 9.782], [2.354, 8.54, 10.415], [6.642, 6.506, 10.127], [3.906, 2.85, 14.282], [8.574, 0.166, 7.526], [3.357, 1.253, 11.362], [7.752, 3.458, 8.091], [3.901, 1.236, 14.237], [6.844, 2.595, 9.102], [6.968, 5.776, 11.565], [4.694, 4.1, 10.678], [7.122, 0.737, 6.999], [2.515, 6.272, 5.897], [0.587, 4.054, 7.52], [1.776, 1.465, 11.693], [4.074, 6.787, 20.093], [3.73, 5.249, 9.983], [2.121, 0.061, 5.596], [1.067, 1.28, 5.931], [7.026, 8.654, 12.391], [4.037, 5.784, 5.42], [10.129, 0.573, 5.597], [0.764, 6.925, 11.924], [3.575, 5.255, 8.349], [0.416, 9.106, 7.021], [9.888, 2.794, 11.705], [7.108, 8.424, 6.6], [8.582, 8.78, 13.065], [5.492, 5.781, 6.234], [1.964, 9.177, 6.471], [3.609, 0.273, 10.068], [3.932, 2.769, 11.18], [1.657, 3.068, 8.236], [7.347, 8.009, 8.16], [0.996, 2.872, 11.385], [6.903, 8.991, 10.818], [6.373, 9.893, 6.441], [5.666, 4.776, 11.811], [2.607, 0.573, 14.933], [9.741, 10.01, 12.869], [0.985, 2.749, 5.222], [1.237, 5.369, 5.349], [7.695, 2.118, 10.355], [6.233, 7.219, 5.968], [6.572, 4.59, 5.908], [0.334, 4.105, 5.919], [4.893, 3.761, 16.506], [4.079, 1.507, 20.113], [2.331, 8.137, 21.957], [0.568, 3.204, 23.773], [4.08, 7.024, 22.244], [5.826, 5.617, 21.758], [0.655, 4.136, 19.795], [7.211, 4.53, 15.703], [7.584, 0.397, 23.709], [6.014, 0.09, 19.646], [4.076, 3.208, 23.771], [0.575, 0.395, 23.715], [4.074, 1.773, 22.246], [7.518, 4.287, 19.558], [0.58, 7.021, 22.251], [9.321, 5.194, 19.523], [7.572, 3.207, 23.768], [7.573, 6.795, 19.962], [6.196, 6.989, 15.262], [2.414, 6.592, 18.038], [4.186, 4.247, 19.589], [9.323, 4.356, 23.346], [5.528, 1.032, 17.877], [5.904, 5.366, 19.713], [2.319, 0.36, 21.761], [9.086, 0.266, 19.697], [2.316, 3.839, 17.591], [6.496, 10.381, 16.538], [2.322, 4.356, 23.346], [2.552, 0.196, 19.734], [5.824, 2.888, 21.951], [0.618, 7.666, 18.075], [4.073, 5.648, 23.712], [0.57, 1.77, 22.244], [4.086, 8.456, 23.772], [7.938, 8.237, 18.488], [9.48, 2.914, 15.089], [5.825, 4.358, 23.34], [7.58, 8.456, 23.77], [5.831, 8.14, 21.949], [4.036, 8.004, 18.378], [0.613, 6.69, 20.01], [9.323, 5.616, 21.765], [2.351, 5.286, 19.593], [5.96, 8.89, 18.114], [9.333, 9.609, 23.342], [9.334, 8.138, 21.957], [8.952, 6.399, 14.687], [0.528, 1.168, 19.91], [7.541, 1.502, 20.166], [0.585, 8.453, 23.778], [7.872, 0.014, 18.074], [1.947, 10.112, 16.506], [9.332, 4.728, 15.923], [7.576, 1.772, 22.24], [5.833, 9.606, 23.341], [9.821, 9.006, 18.906], [0.754, 8.583, 16.319], [5.828, 0.364, 21.758], [7.571, 5.649, 23.718], [7.58, 7.024, 22.245], [4.077, 0.397, 23.714], [2.321, 2.884, 21.96], [9.329, 0.363, 21.754], [2.316, 5.612, 21.762], [4.062, 0.659, 12.711], [9.586, 4.002, 17.772], [4.202, 9.481, 19.793], [5.268, 0.853, 15.112], [0.574, 5.645, 23.723], [2.332, 9.606, 23.346], [7.825, 1.168, 15.701], [9.322, 2.891, 21.952], [9.304, 6.582, 17.893], [8.414, 5.2, 11.821], [6.785, 7.041, 12.631], [7.496, 2.398, 12.965], [4.12, 2.655, 18.155], [2.685, 4.298, 15.415], [10.338, 5.381, 12.817], [0.656, 4.978, 15.095], [7.596, 9.366, 20.213], [4.304, 7.974, 14.48], [2.475, 1.146, 17.929], [6.491, 2.713, 14.708], [3.735, 8.912, 16.416], [3.969, 5.942, 15.293], [7.752, 7.71, 14.737], [7.878, 8.704, 16.269], [0.634, 9.441, 12.357], [2.083, 9.125, 18.52], [5.573, 5.443, 16.215], [9.893, 0.292, 14.286], [0.685, 2.633, 18.178]]}, "structure_after_r2SCAN": {"cell_angstrom": [10.5, 10.5, 29.0], "elements": "Si O Si O O O O O O Si O O Si O O O Si O O O Si O O O Si O O O O O Si O Si Si Si Si Si Si O O O O O Si Si O O O Si O O Si O Si Si O O Si O Si O O O O Si O O O O O Si O O O O Hf O O O O Hf O O Hf O Hf Hf O O O O O Hf O Hf O Hf O Hf Hf Hf O Hf O Hf O Hf O Hf O O Hf O O Hf O Hf O O O O O O Hf Hf Hf Hf O O O O Hf O O O O O O O O O Hf O O O O O O Lu Lu Lu O O Lu O Lu O O Ti O O O Ti O Lu", "tags": "110101100111101110000000111110101111000111001001001010011001101110010001122221121222121211112112111212122211222112112211121112211222222211112212111111111111111111111", "positions_angstrom": [[8.646, 1.827, 11.611], [5.508, 5.788, 17.486], [9.562, 9.841, 6.509], [6.316, 8.921, 13.692], [8.583, 8.67, 5.901], [9.228, 0.297, 11.579], [-0.102, 0.429, 16.531], [3.155, 3.699, 8.065], [9.185, 4.072, 5.805], [1.739, 7.867, 11.697], [4.857, 8.347, 9.202], [1.617, 3.806, 12.48], [6.389, 7.92, 9.488], [2.905, 9.26, 7.797], [2.945, 7.723, 12.761], [5.744, 3.517, 9.586], [3.427, 9.145, 9.315], [1.441, 1.63, 7.5], [7.373, 2.01, 5.984], [2.531, 6.176, 7.514], [7.741, 3.559, 6.436], [5.068, 5.57, 7.794], [2.299, 7.861, 5.574], [6.284, 1.317, 8.256], [9.493, 0.906, 15.248], [1.3, 3.058, 9.808], [2.401, 8.332, 10.256], [6.582, 6.412, 10.032], [3.97, 2.456, 14.007], [8.574, 0.166, 7.526], [3.41, 1.091, 11.194], [7.752, 3.458, 8.091], [3.914, 0.848, 13.969], [6.906, 2.557, 9.099], [6.907, 5.636, 11.43], [4.667, 4.013, 10.655], [7.122, 0.737, 6.999], [2.515, 6.272, 5.897], [0.587, 4.054, 7.52], [1.83, 1.262, 11.576], [4.073, 6.263, 19.635], [3.727, 5.191, 9.984], [2.121, 0.061, 5.596], [1.067, 1.28, 5.931], [7.057, 8.542, 12.29], [4.037, 5.784, 5.42], [10.129, 0.573, 5.597], [0.802, 6.574, 11.608], [3.575, 5.255, 8.349], [0.416, 9.106, 7.021], [10.009, 2.76, 11.701], [7.108, 8.424, 6.6], [8.646, 8.595, 12.781], [5.492, 5.781, 6.234], [1.964, 9.177, 6.471], [3.639, 0.165, 9.893], [3.919, 2.64, 11.064], [1.657, 3.068, 8.236], [7.347, 8.009, 8.16], [1.131, 2.719, 11.391], [6.827, 8.928, 10.756], [6.373, 9.893, 6.441], [5.577, 4.718, 11.826], [2.578, 0.175, 14.557], [9.866, 9.75, 12.615], [0.985, 2.749, 5.222], [1.237, 5.369, 5.349], [7.901, 2.006, 10.208], [6.233, 7.219, 5.968], [6.572, 4.59, 5.908], [0.334, 4.105, 5.919], [5.283, 3.234, 16.255], [4.079, 0.997, 19.617], [2.348, 7.594, 21.467], [0.585, 2.661, 23.282], [4.097, 6.481, 21.754], [5.843, 5.074, 21.268], [0.758, 3.624, 19.292], [7.321, 4.17, 15.231], [7.601, -0.146, 23.219], [6.048, -0.416, 19.15], [4.093, 2.665, 23.281], [0.592, -0.148, 23.225], [4.091, 1.23, 21.756], [7.522, 3.735, 19.168], [0.597, 6.478, 21.761], [9.323, 4.652, 19.088], [7.589, 2.664, 23.278], [7.6, 6.228, 19.483], [6.266, 6.608, 15.045], [2.43, 6.061, 17.564], [4.145, 3.718, 19.046], [9.339, 3.814, 22.856], [5.517, 0.482, 17.402], [5.901, 4.778, 19.24], [2.335, -0.182, 21.271], [9.134, -0.253, 19.175], [2.33, 3.213, 16.786], [6.534, 9.857, 16.056], [2.339, 3.813, 22.856], [2.57, -0.327, 19.253], [5.841, 2.345, 21.461], [0.622, 7.122, 17.572], [4.09, 5.105, 23.222], [0.587, 1.227, 21.754], [4.103, 7.913, 23.282], [7.927, 7.71, 18.052], [9.745, 2.476, 14.974], [5.842, 3.815, 22.85], [7.597, 7.914, 23.28], [5.848, 7.598, 21.459], [4.054, 7.49, 17.925], [0.602, 6.174, 19.534], [9.34, 5.074, 21.275], [2.38, 4.818, 19.166], [5.968, 8.352, 17.6], [9.35, 9.066, 22.852], [9.35, 7.595, 21.467], [8.961, 5.999, 14.254], [0.567, 0.667, 19.459], [7.578, 0.968, 19.694], [0.602, 7.91, 23.288], [7.824, -0.504, 17.655], [1.936, 9.577, 16.065], [9.322, 4.357, 15.669], [7.592, 1.23, 21.75], [5.85, 9.063, 22.851], [9.823, 8.448, 18.427], [0.758, 8.045, 15.832], [5.844, -0.179, 21.268], [7.588, 5.106, 23.228], [7.597, 6.481, 21.755], [4.094, -0.146, 23.224], [2.338, 2.342, 21.47], [9.346, -0.18, 21.264], [2.333, 5.069, 21.272], [4.164, 0.358, 12.427], [9.534, 3.437, 17.446], [4.222, 8.96, 19.304], [5.241, 0.46, 14.832], [0.591, 5.102, 23.233], [2.348, 9.063, 22.856], [7.847, 0.758, 15.345], [9.339, 2.348, 21.462], [9.311, 5.985, 17.363], [8.33, 4.996, 11.589], [6.776, 6.921, 12.49], [7.625, 2.096, 12.792], [4.094, 2.113, 17.587], [2.49, 3.92, 14.689], [10.264, 5.125, 12.598], [0.549, 4.8, 14.786], [7.612, 8.827, 19.742], [4.388, 7.441, 14.163], [2.477, 0.588, 17.45], [6.472, 2.307, 14.479], [3.708, 8.405, 15.975], [4.047, 5.391, 14.867], [7.811, 7.301, 14.427], [8.054, 8.262, 15.924], [0.727, 9.092, 12.155], [2.065, 8.578, 18.065], [5.616, 4.965, 15.827], [10.035, -0.058, 14.059], [0.734, 2.15, 17.668]]}, "run_times": ["melt and quench of 2 cells with the learned potential PET-MAD, 64 runs (165 atoms): 2,186 to 5,502 s each on 4 vCPUs (AMD EPYC, Intel Xeon).", "r²SCAN relaxation, 128 runs (165 atoms): 105 to 862 s each on 16 vCPUs (AMD EPYC, Intel Xeon).", "HSE06 single point, 4 runs (165 atoms): 472 to 562 s each on 16 vCPUs (AMD EPYC)."]}